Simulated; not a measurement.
{"series": "decomposition of an adsorbed fragment, as the reaction changes (crystal: Si₀.₅Ge₀.₅; face: (001)-2×1; cover of the other sites: none; site: the two atoms of one dimer; other atom's group: CH₃; strain: that of growth on Si)", "what_changes": "the reaction", "about": "These values are gathered from the members' own records, and the series may have further members that aren't given here. A pair of members is compared in the methods that have both. The methods disagree on it if two put it in opposite orders, each by more than any stated margin, and it's otherwise too close to tell if one is within that margin. Signs are counted likewise. A percentage is null where the mean size is within the margin. Agreement between methods doesn't show that they're right.", "quantities": [{"quantity": "the barrier from the lowest earlier minimum on the surface to the saddle, in eV", "methods_and_checks": ["Plane-wave PAW DFT on slabs in the DFT code, with no zero-point terms. A learned potential proposed the structures, r²SCAN+rVV10 converged them, and any other method is a single point on those. This sort of step missed our check against measurements. Against a barrier that we estimated from the measured lifetime of SiH₃ on Si(001) and an assumed prefactor, with zero-point terms added and the lowest of our mechanisms, r²SCAN+rVV10 was 0.34 eV too low (36% of its size). On the same structures the error was 0.34 eV (37%) in HSE06-D3(BJ), 0.53 eV (56%) in rev-vdW-DF2, 0.40 eV (43%) in RPBE. RPBE has no dispersion term, so can put a state that dispersion binds, as it does a large adsorbed molecule, far too high. The methods' agreement is therefore also counted without it."], "members": [{"member": "Al(CH₃)₂* → AlCH₃* + CH₃*, at the two atoms of one dimer (Si–Al(CH₃)₂ and Si–CH₃)", "note": "Its own record lists a doubt.", "r²SCAN+rVV10": 0.45, "HSE06-D3(BJ)": 0.43, "rev-vdW-DF2": 0.47, "RPBE": 0.61}, {"member": "Ga(CH₃)₂* → GaCH₃* + CH₃*, at the two atoms of one dimer (Si–Ga(CH₃)₂ and Si–CH₃)", "note": "Its value was withheld."}, {"member": "In(CH₃)₂* → InCH₃* + CH₃*, at the two atoms of one dimer (Si–In(CH₃)₂ and Si–CH₃)", "note": "Its own record lists a doubt.", "r²SCAN+rVV10": 0.11, "HSE06-D3(BJ)": 0.01, "rev-vdW-DF2": 0.13, "RPBE": 0.22}], "agreement": {"margin": 0.03, "all methods but RPBE": {"on_each_member's_sign": {"agree": 1, "disagree": 0, "too_close_to_tell": 1}, "on_each_pair's_order": {"agree": 1, "disagree": 0}}, "all methods": {"on_each_member's_sign": {"agree": 1, "disagree": 0, "too_close_to_tell": 1}, "on_each_pair's_order": {"agree": 1, "disagree": 0}}, "HSE06-D3(BJ) against r²SCAN+rVV10": {"on_each_member's_sign": {"agree": 1, "disagree": 0, "too_close_to_tell": 1}, "on_each_pair's_order": {"agree": 1, "disagree": 0}, "mean_difference": -0.06, "mean_absolute_difference_as_percent_of_the_mean_size": 21.4, "mean_absolute_difference_in_changes_between_members_as_percent_of_their_mean_size": 23.5}, "rev-vdW-DF2 against r²SCAN+rVV10": {"on_each_member's_sign": {"agree": 2, "disagree": 0}, "on_each_pair's_order": {"agree": 1, "disagree": 0}, "mean_difference": 0.02, "mean_absolute_difference_as_percent_of_the_mean_size": 7.1, "mean_absolute_difference_in_changes_between_members_as_percent_of_their_mean_size": 0.0}, "RPBE against r²SCAN+rVV10": {"on_each_member's_sign": {"agree": 2, "disagree": 0}, "on_each_pair's_order": {"agree": 1, "disagree": 0}, "mean_difference": 0.135, "mean_absolute_difference_as_percent_of_the_mean_size": 48.2, "mean_absolute_difference_in_changes_between_members_as_percent_of_their_mean_size": 14.7}}}, {"quantity": "the largest rise on the whole way from the reactants to the products, any desorption included, in eV", "methods_and_checks": ["Plane-wave PAW DFT on slabs in the DFT code, with no zero-point terms. A learned potential proposed the structures, r²SCAN+rVV10 converged them, and any other method is a single point on those. This sort of step missed our check against measurements. Against a barrier that we estimated from the measured lifetime of SiH₃ on Si(001) and an assumed prefactor, with zero-point terms added and the lowest of our mechanisms, r²SCAN+rVV10 was 0.34 eV too low (36% of its size). On the same structures the error was 0.34 eV (37%) in HSE06-D3(BJ), 0.53 eV (56%) in rev-vdW-DF2, 0.40 eV (43%) in RPBE. RPBE has no dispersion term, so can put a state that dispersion binds, as it does a large adsorbed molecule, far too high. The methods' agreement is therefore also counted without it."], "members": [{"member": "Al(CH₃)₂* → AlCH₃* + CH₃*, at the two atoms of one dimer (Si–Al(CH₃)₂ and Si–CH₃)", "note": "Its own record lists a doubt.", "r²SCAN+rVV10": 0.45, "HSE06-D3(BJ)": 0.43, "rev-vdW-DF2": 0.47, "RPBE": 0.61}, {"member": "Ga(CH₃)₂* → GaCH₃* + CH₃*, at the two atoms of one dimer (Si–Ga(CH₃)₂ and Si–CH₃)", "note": "Its value was withheld."}, {"member": "In(CH₃)₂* → InCH₃* + CH₃*, at the two atoms of one dimer (Si–In(CH₃)₂ and Si–CH₃)", "note": "Its own record lists a doubt.", "r²SCAN+rVV10": 0.11, "HSE06-D3(BJ)": 0.01, "rev-vdW-DF2": 0.13, "RPBE": 0.22}], "agreement": {"margin": 0.03, "all methods but RPBE": {"on_each_member's_sign": {"agree": 1, "disagree": 0, "too_close_to_tell": 1}, "on_each_pair's_order": {"agree": 1, "disagree": 0}}, "all methods": {"on_each_member's_sign": {"agree": 1, "disagree": 0, "too_close_to_tell": 1}, "on_each_pair's_order": {"agree": 1, "disagree": 0}}, "HSE06-D3(BJ) against r²SCAN+rVV10": {"on_each_member's_sign": {"agree": 1, "disagree": 0, "too_close_to_tell": 1}, "on_each_pair's_order": {"agree": 1, "disagree": 0}, "mean_difference": -0.06, "mean_absolute_difference_as_percent_of_the_mean_size": 21.4, "mean_absolute_difference_in_changes_between_members_as_percent_of_their_mean_size": 23.5}, "rev-vdW-DF2 against r²SCAN+rVV10": {"on_each_member's_sign": {"agree": 2, "disagree": 0}, "on_each_pair's_order": {"agree": 1, "disagree": 0}, "mean_difference": 0.02, "mean_absolute_difference_as_percent_of_the_mean_size": 7.1, "mean_absolute_difference_in_changes_between_members_as_percent_of_their_mean_size": 0.0}, "RPBE against r²SCAN+rVV10": {"on_each_member's_sign": {"agree": 2, "disagree": 0}, "on_each_pair's_order": {"agree": 1, "disagree": 0}, "mean_difference": 0.135, "mean_absolute_difference_as_percent_of_the_mean_size": 48.2, "mean_absolute_difference_in_changes_between_members_as_percent_of_their_mean_size": 14.7}}}, {"quantity": "the reaction energy, in eV", "methods_and_checks": ["Plane-wave PAW DFT on slabs in the DFT code, with no zero-point terms. A learned potential proposed the structures, r²SCAN+rVV10 converged them, and any other method is a single point on those. This sort of step missed our check against measurements. Against a barrier that we estimated from the measured lifetime of SiH₃ on Si(001) and an assumed prefactor, with zero-point terms added and the lowest of our mechanisms, r²SCAN+rVV10 was 0.34 eV too low (36% of its size). On the same structures the error was 0.34 eV (37%) in HSE06-D3(BJ), 0.53 eV (56%) in rev-vdW-DF2, 0.40 eV (43%) in RPBE. RPBE has no dispersion term, so can put a state that dispersion binds, as it does a large adsorbed molecule, far too high. The methods' agreement is therefore also counted without it."], "members": [{"member": "Al(CH₃)₂* → AlCH₃* + CH₃*, at the two atoms of one dimer (Si–Al(CH₃)₂ and Si–CH₃)", "note": "Its own record lists a doubt.", "r²SCAN+rVV10": -0.84, "HSE06-D3(BJ)": -0.75, "rev-vdW-DF2": -0.48, "RPBE": -0.44}, {"member": "Ga(CH₃)₂* → GaCH₃* + CH₃*, at the two atoms of one dimer (Si–Ga(CH₃)₂ and Si–CH₃)", "note": "Its own record lists a doubt.", "r²SCAN+rVV10": -1.12, "HSE06-D3(BJ)": -1.02, "rev-vdW-DF2": -0.91, "RPBE": -0.77}, {"member": "In(CH₃)₂* → InCH₃* + CH₃*, at the two atoms of one dimer (Si–In(CH₃)₂ and Si–CH₃)", "note": "Its own record lists a doubt.", "r²SCAN+rVV10": -1.4, "HSE06-D3(BJ)": -1.31, "rev-vdW-DF2": -1.03, "RPBE": -1.0}], "agreement": {"margin": 0.03, "all methods but RPBE": {"on_each_member's_sign": {"agree": 3, "disagree": 0}, "on_each_pair's_order": {"agree": 3, "disagree": 0}}, "all methods": {"on_each_member's_sign": {"agree": 3, "disagree": 0}, "on_each_pair's_order": {"agree": 3, "disagree": 0}}, "HSE06-D3(BJ) against r²SCAN+rVV10": {"on_each_member's_sign": {"agree": 3, "disagree": 0}, "on_each_pair's_order": {"agree": 3, "disagree": 0}, "mean_difference": 0.0933, "mean_absolute_difference_as_percent_of_the_mean_size": 8.3, "mean_absolute_difference_in_changes_between_members_as_percent_of_their_mean_size": 1.8}, "rev-vdW-DF2 against r²SCAN+rVV10": {"on_each_member's_sign": {"agree": 3, "disagree": 0}, "on_each_pair's_order": {"agree": 3, "disagree": 0}, "mean_difference": 0.313, "mean_absolute_difference_as_percent_of_the_mean_size": 28.0, "mean_absolute_difference_in_changes_between_members_as_percent_of_their_mean_size": 28.6}, "RPBE against r²SCAN+rVV10": {"on_each_member's_sign": {"agree": 3, "disagree": 0}, "on_each_pair's_order": {"agree": 3, "disagree": 0}, "mean_difference": 0.383, "mean_absolute_difference_as_percent_of_the_mean_size": 34.2, "mean_absolute_difference_in_changes_between_members_as_percent_of_their_mean_size": 8.9}}}]}